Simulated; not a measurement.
{"formula": "RaAmO3", "space_group": "R-3c", "property": "electric field gradients and quadrupole couplings", "method": {"name": "r²SCAN", "program": "dft", "known_error": "In our tests on 74 crystals, none a known magnet or with a U, 83 quadrupole couplings lay typically 10% from the measured ones, but small ones can be far off, and in four salts with nearly degenerate d orbitals Fe's Mössbauer splittings were mostly 1.6 to 3 times too large."}, "notes": ["The gradients are for atoms at rest. Vzz is the tensor's principal value of largest size. A coupling is the size of eQVzz/h, for the isotope's tabulated quadrupole moment Q (Stone, IAEA, INDC(NDS)-0833, 2021).", "Spin–orbit coupling is left out, which can move the gradients at and beside Am. In our tests it moved some heavy elements' by next to nothing, and Bi's in Bi₂Se₃ by over half.", "We haven't compared a gradient at Ra with measurement, so the known error doesn't cover it.", "The remaining notes are on the crystal's structure and ground state.", "Nearly all the compounds of Am and Ra from which the hull is built are copies of like elements' compounds, so a missing competing phase is likelier than usual.", "A partly filled 5f shell has several states in r²SCAN, and a calculation can end in one that is up to 0.1 eV per atom above the lowest, with another gap and another ranking of the magnetic orders. In our tests against measurement, r²SCAN bound trivalent americium too weakly, by about 0.8 eV for each Am atom, and tetravalent by 0.4. So it can make americium divalent where it really isn't.", "r²SCAN puts the filled 5f levels of americium too high and the empty ones too low, so the real gap may be much wider than r²SCAN's, as it was by 1.5 to 2 eV in our tests of three dioxides.", "r²SCAN can choose the wrong magnetic order, or give one to a crystal that really has none."], "caution": "Some of these results are doubtful; see the notes after them.", "structure": {"cell": {"a": 6.266, "c": 15.247}, "sites": [["Ra", "6a", 0, 0, 0.25], ["Am", "6b", 0, 0, 0], ["O", "18e", 0.4637, 0, 0.25]], "relaxed_in": "r²SCAN", "starting_structure": "a guess, made by putting other elements into another crystal's structure, with its cell estimated from like compounds, by learned potentials and a fit to DFT's volumes"}, "values": {"sites": {"Ra": {"Vzz_1e21_V_per_m2": 4.91, "asymmetry": 0.24}, "Am": {"Vzz_1e21_V_per_m2": null}, "O": {"Vzz_1e21_V_per_m2": 2.73, "asymmetry": 0.12, "Vzz_axis": "towards a neighbouring Am", "isotope": "17O", "quadrupole_coupling_size_MHz": 1.69, "highest_NQR_line_MHz": 0.505}}}, "ground_state": {"method": "r²SCAN", "program": "dft", "energy_above_hull_meV_per_atom": 0, "magnetic_order": "antiferromagnetic"}, "notes_on_the_results": {"notes": ["In 10²¹ V/m², Vzz comes out as −10.0 (asymmetry 0.88) at Am. That isn't given as a value, since the f shell may be partly filled, and this calculation can't be relied on for which of its orbitals are filled.", "Among the atoms of O, Vzz lies along 3 different directions.", "By Löwdin's projections, O's p orbital along the axis of Vzz holds 1.53 electrons, and the two across it 1.66 each on average. These counts move charge from anions to cations, so they compare only between sites with like neighbours, and to about 0.03 electron. In our tests an imbalance of under 0.2 electron followed the gradient poorly.", "The gradients are those of the magnetic state, whose order, uneven filling of the orbitals or slight distortion can give a site a gradient or an asymmetry that the structure's symmetry forbids. Where it makes a site's atoms differ, the largest is given. Vzz runs from +1.38 to +2.73 at O. An NQR line leaves out the hyperfine field of that order, which would split it.", "Where the asymmetry is near 1, Vzz's sign and axis say little.", "The remaining notes are on the crystal's structure and ground state.", "The ground state's moments on americium are the spins alone, without the orbital moments that spin–orbit coupling brings. The real moments on americium, and their order, may be quite different, or they may vanish.", "In its magnetic order, a distortion strains the crystal by up to 0.8% and shifts atoms by up to 0.06 Å, which is averaged out in the structure that is given."]}, "run_times": {"this_property": ["r²SCAN single point with electric field gradients (20 atoms, 120 k-points, spin-polarised): 40 s on 16 vCPUs (Intel Xeon).", "r²SCAN single point (20 atoms, 120 k-points, spin-polarised): 77 s on 16 vCPUs (Intel Xeon).", "Together these used 31 vCPU-minutes."]}}